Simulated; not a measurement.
{"formula": "Pd2ZnAl8", "space_group": "C2/m", "property": "orbital make-up of the electronic states", "method": {"name": "r²SCAN, with Löwdin's projections of the states", "program": "our DFT code", "known_error": "In our tests on 61 crystals, our DFT code and VASP agreed within 0.05 eV on a centre and 1 point on a share nine times in ten, but another choice of orbitals often changes a share by 10 to 60% of itself, and typically moves a centre by 0.1 eV, or by 0.3 for an early metal's d and 0.7 for a metal's p."}, "notes": ["Our DFT code projects the states on free atoms' orbitals, made orthogonal by Löwdin's method, and our own script averages over energy, so counts and shares are approximate.", "A shell's centre is the mean energy of the middle 80% of its filled states, over all its element's atoms, and its marks are the means around their 10% and 90% points. Its count includes its share of the bonds, so a formally empty shell has one too.", "In our tests against measurement (in arXiv:1505.05245 and arXiv:2007.11150), r²SCAN put the d states of Zn and Cd 1.6 to 3.2 eV too high.", "Energies are from the Fermi level, and states are counted down to −12 eV, or −17 for Zn 3d and Al 3p. A shell may have gaps between its marks, so its centre is a mean and needn't be a level. Weight in a distant band can pull a mark far out, and the centre too.", "Densities of states are of both spins, and are converged to about 5%, except beside narrow peaks and in dips. Those at the Fermi level are averaged over about 0.1 eV, so beside a steep edge they take in its tail.", "The rest of the states lies in shells that aren't named, such as most elements' outer s, or in no orbital, as between the atoms. Most metals' empty p shells aren't projected on, so their neighbours' counts and shares take in part of that weight."], "structure": {"cell": {"a": 7.015, "b": 14.036, "c": 4.776, "beta": 132.47}, "sites": [["Pd", "4g", 0, 0.3407, 0], ["Zn", "2a", 0, 0, 0], ["Al", "4h", 0, 0.1001, 0.5], ["Al", "4i", 0.4366, 0, 0.6849], ["Al", "8j", 0.2487, 0.3196, 0.7534]], "relaxed_in": "r²SCAN", "starting_structure": "a calculated one from the Alexandria database"}, "values": {"filled_shells": {"Pd 4d": {"electrons_per_atom": 9.3, "centre_eV": -4.77, "lower_mark_eV": -6.2, "upper_mark_eV": -3.1}, "Zn 3d": {"electrons_per_atom": 9.9, "centre_eV": -8.17, "lower_mark_eV": -8.4, "upper_mark_eV": -7.6}, "Al 3p": {"electrons_per_atom": 2.2, "centre_eV": -4.4, "lower_mark_eV": -8.7, "upper_mark_eV": -1.1}}, "states_at_the_fermi_level_per_eV_per_atom": 0.21, "mean_states_per_eV_per_atom_in_ranges_from_the_fermi_level": {"−1.5 to 0 eV": 0.26, "−0.3 to 0 eV": 0.2, "0 to 0.3 eV": 0.22, "0 to 1.5 eV": 0.33}, "shares_at_the_fermi_level_percent": {"Al 3p": 59, "Pd 4d": 9, "Zn 3d": 1, "the rest": 32}, "states_at_the_fermi_level_per_eV_per_atom_of_its_element": {"Pd 4d": 0.1, "Zn 3d": 0.014, "Al 3p": 0.17}}, "ground_state": {"method": "r²SCAN", "program": "our DFT code", "energy_above_hull_meV_per_atom": 54, "magnetic_order": "none"}, "notes_on_the_results": {"notes": ["Within 1.5 eV of the Fermi level the density of states, per eV and atom and averaged over about 0.1 eV, is highest (0.43) at the upper end of that range. Within 1.5 eV of the Fermi level it is lowest (0.19) at −0.10 eV."]}, "run_times": {"this_property": ["Our DFT code, r²SCAN single point with density of states (11 atoms, 8×8×8 k-mesh, 15×15×15 k-mesh for the density of states): 39 s on 16 vCPUs (AMD EPYC)."]}}